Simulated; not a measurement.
{"formula": "TiVCu4Al2", "space_group": "P4/mmm", "property": "Bader charges", "method": {"name": "r²SCAN, with Bader's analysis of the density", "program": "our DFT code", "known_error": "In our tests on over 100 crystals, our DFT code's and VASP's mean charges of an element differed by 0.01 e in the median, and by about 0.3 e at most, in perchlorates, where our DFT code's match a calculation with all the electrons."}, "notes": ["Sites are numbered by element in the order of the structure's list, and are given only where an element's atoms differ by 0.05 e or more.", "A Bader charge is not an oxidation state: in a salt it's usually smaller, and in an alloy it also counts how the atoms share the space.", "Our own script averages the atoms' charges, and gives any maximum of the density on a bond between two like atoms of a non-metal or metalloid to those atoms.", "Electrons between the atoms, as in an electride, count as an atom's unless the density has a maximum there.", "The remaining notes are on the crystal's structure and ground state.", "r²SCAN can give a metal moments that are too large, or that the real one lacks, and can choose the wrong order."], "caution": "The crystal's structure or ground state is in some doubt; see the notes after the results.", "values": {"mean_charges_e": {"Ti": 1.34, "V": 0.94, "Cu": -1.23, "Al": 1.32}, "charges_of_unlike_sites_e": {"Al1": 1.23, "Al2": 1.41}, "mean_basin_volumes_Å3": {"Ti": 10.0, "V": 11.2, "Cu": 16.8, "Al": 8.7}}, "structure": {"cell": {"a": 4.223, "c": 5.935}, "sites": [["Ti", "1a", 0, 0, 0], ["V", "1d", 0.5, 0.5, 0.5], ["Cu", "4i", 0, 0.5, 0.2467], ["Al", "1b", 0, 0, 0.5], ["Al", "1c", 0.5, 0.5, 0]], "relaxed_in": "r²SCAN", "starting_structure": "a calculated one from the Open Quantum Materials Database"}, "ground_state": {"method": "r²SCAN", "program": "our DFT code", "energy_above_hull_meV_per_atom": 59, "magnetic_order": "antiferromagnetic"}, "notes_on_the_results": {"notes": ["The remaining notes are on the crystal's structure and ground state.", "In its magnetic order, a distortion strains the crystal by up to 0.4%, which is averaged out in the structure that is given."]}, "run_times": {"this_property": ["Our DFT code, r²SCAN single point with Bader charges (16 atoms, 432 k-points, spin-polarised): 46 s on 16 vCPUs (AMD EPYC)."]}}